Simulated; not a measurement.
{"formula": "Ti2PtCuGa2", "space_group": "P-6m2", "property": "magnetic ordering temperature, exchange couplings and magnons", "method": {"name": "r²SCAN linear response, with a classical Monte Carlo", "program": "The DFT code and UppASD 6.0.2"}, "notes": ["The spins are turned slightly, with all the electrons free to relax, and the energy is mapped on E = −Σ J e·e over pairs of unit vectors, so a positive J favours parallel spins.", "The model leaves out anisotropy, which can hold a collinear order against a small gain.", "The Curie–Weiss temperature is much rougher than an ordering temperature, and can have the wrong sign where couplings compete.", "A coupling's neighbours are the number of such pairs that an atom of its first site has, on average.", "The values leave out spin–orbit coupling.", "The remaining notes are on the crystal's structure and ground state.", "r²SCAN can give a metal moments that are too large, or that the real one lacks, and can choose the wrong order."], "caution": "Some of these results are doubtful; see the notes after them.", "values": {"curie_temperature_K": null, "mean_field_temperature_K": null, "curie_weiss_temperature_K": 229, "model_keeps_the_order": false, "magnon_bandwidth_meV": null, "mean_spins_with_what_they_induce_μB": {"Ti": 0.83}, "chief_couplings": [{"pair": "Ti–Ti", "distance_Å": 2.8, "neighbours": 1, "J_meV": 59.0}, {"pair": "Ti–Ti", "distance_Å": 2.87, "neighbours": 1, "J_meV": 3.2}, {"pair": "Ti–Ti", "distance_Å": 4.28, "neighbours": 6, "J_meV": 0.6}, {"pair": "Ti–Ti", "distance_Å": 5.11, "neighbours": 6, "J_meV": -1.1}, {"pair": "Ti–Ti", "distance_Å": 5.15, "neighbours": 6, "J_meV": 0.8}, {"pair": "Ti–Ti", "distance_Å": 5.67, "neighbours": 2, "J_meV": -3.6}, {"pair": "Ti–Ti", "distance_Å": 8.47, "neighbours": 1, "J_meV": -3.6}]}, "structure": {"cell": {"a": 4.279, "c": 5.67}, "sites": [["Ti", "2g", 0, 0, 0.2468], ["Pt", "1c", "1/3", "2/3", 0], ["Cu", "1f", "2/3", "1/3", 0.5], ["Ga", "1d", "1/3", "2/3", 0.5], ["Ga", "1e", "2/3", "1/3", 0]], "relaxed_in": "r²SCAN", "starting_structure": "a calculated one from the Open Quantum Materials Database"}, "ground_state": {"method": "r²SCAN", "program": "dft", "energy_above_hull_meV_per_atom": 21, "magnetic_order": "ferromagnetic", "kind_of_order_is_decided_in_this_method": false}, "notes_on_the_results": {"notes": ["In this calculation it is a metal.", "All of one atom's couplings add up to: Ti +59.3 meV. The model fades them out between 12 and 24 Å, and each sum is of the faded ones, though the chief couplings are given whole.", "Cooled in UppASD, the model ends in a spiral or canted state, 6.7 meV per spin below this order. That gain is 18.5% of the cooled state's energy. In that state the Ti–Ti pairs at 5.11 Å that are parallel in this order have a mean cosine of −0.33, and the Ti–Ti pairs at 5.67 Å that are parallel in this order have a mean cosine of −1.00.", "In a classical Monte Carlo (UppASD) the cooled state orders at 61 K, against 281 K in mean field. Since that state isn't the collinear order that was calculated, neither of its temperatures is given as a value. Couplings from small turns may not hold so far from the calculated order, so they suggest only that turning some spins would lower it. Moments this small change their size as they turn, which the model leaves out, so the temperatures may be wrong by a factor of two or more.", "The response is on a k-mesh of 1,296 points, with a smearing of 0.1 eV.", "A metal's distant couplings converge slowly. In our test on 142 metals of up to 16 atoms, by the force theorem, a k-mesh 1.5 times as fine, with the couplings faded out by 36 Å, changed the mean-field temperature by a median 1%. It changed those stiffnesses and magnon speeds that we would give as values by a median 3%, and one in ten by over 14%, and it reversed the order's stability against small turns in 9 of the metals.", "The remaining notes are on the crystal's structure and ground state.", "The magnetic order is undecided, since the lowest states are too close to rank with confidence."]}, "run_times": {"this_property": ["r²SCAN single point (6 atoms, 245 k-points, spin-polarised, light settings): 10 s on 4 vCPUs (AMD EPYC).", "r²SCAN single point with exchange couplings (6 atoms, 1,296 k-points, spin-polarised): 6.2 min on 8 vCPUs (Intel Xeon).", "UppASD, classical Heisenberg Monte Carlo temperature scan with the model's ground state (2 spins and 1,300 couplings per cell, supercells of some thousands of spins): 5.1 min on 4 vCPUs (Intel Xeon).", "Together these used 71 vCPU-minutes."]}}